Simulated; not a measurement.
{"formula": "NbMnCo4", "space_group": "F-43m", "property": "Bader charges", "method": {"name": "r²SCAN, with Bader's analysis of the density", "program": "our DFT code", "known_error": "In our tests on over 100 crystals, our DFT code's and VASP's mean charges of an element differed by 0.01 e in the median, and by about 0.3 e at most, in perchlorates, where our DFT code's match a calculation with all the electrons."}, "notes": ["A Bader charge is not an oxidation state: in a salt it's usually smaller, and in an alloy it also counts how the atoms share the space.", "Our own script averages the atoms' charges, and gives any maximum of the density on a bond between two like atoms of a non-metal or metalloid to those atoms.", "Electrons between the atoms, as in an electride, count as an atom's unless the density has a maximum there.", "The remaining notes are on the crystal's structure and ground state.", "r²SCAN puts the magnetic metals Cr, Fe and Co too low in energy beside many of their compounds, so one that has been made can seem unstable, most of all where that element is among its competing phases.", "r²SCAN can give a metal moments that are too large, or that the real one lacks, and can choose the wrong order."], "values": {"mean_charges_e": {"Nb": 1.13, "Mn": 0.49, "Co": -0.4}, "mean_basin_volumes_Å3": {"Nb": 13.8, "Mn": 11.9, "Co": 12.1}}, "structure": {"cell": {"a": 6.674}, "sites": [["Nb", "4a", 0, 0, 0], ["Mn", "4c", 0.25, 0.25, 0.25], ["Co", "16e", 0.6244, 0.6244, 0.6244]], "relaxed_in": "r²SCAN", "starting_structure": "a calculated one from the Open Quantum Materials Database"}, "ground_state": {"method": "r²SCAN", "program": "our DFT code", "energy_above_hull_meV_per_atom": 21, "magnetic_order": "ferrimagnetic"}, "run_times": {"this_property": ["Our DFT code, r²SCAN single point with Bader charges (6 atoms, 11×11×11 k-mesh, spin-polarised): 51 s on 4 vCPUs (AMD EPYC)."]}}